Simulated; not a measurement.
{"formula": "Ba2ZrO4", "space_group": "I4/mmm", "property": "point defect", "of": {"defect": "La on Ba's site"}, "method": {"name": "r²SCAN supercell at one k-point, searched from several starting structures in PBEsol, corrected for its size, and set against HSE06's band edges", "program": "VASP 6.6.1, with our DFT code for the band edges and the permittivity, and pydefect 0.10.1 for the correction", "known_error": "Twenty donors' levels were 0.15 eV from measured ones on average, but the seven deeper than 0.1 eV were 0.4 off and the worst 1.4; formation energies were 0.5 eV off for Schottky and Frenkel pairs, nearly all in halides, and a like calculation of neutral oxygen vacancies was 0.8 eV off."}, "notes": ["Charges from +1 to −1 were calculated, in a supercell of 63 atoms whose images lie 11.2 Å apart. There, at one mean-value k-point, away from Γ, VASP relaxed eight defect structures with PBEsol, and then, with r²SCAN, the best at each charge that the defect held. A relaxation stops, often at its first step in the second functional, once it is predicted to gain under 4 meV more in the first or 8 meV in the second, and that gain is counted. One that runs out of steps may have up to 50 meV left. The size correction (after Kumagai and Oba) uses a static permittivity of 20 to 44 by axis.", "Where La has a partly filled d or f shell, its levels are less sure, since r²SCAN misplaces such a shell.", "A DX centre isn't ruled out, since the search has missed that deep state of charge −1 in other such donors. Only the nearest neighbours are listed, so longer bonds may be left out. HSE06 often makes so wide a gap too narrow, by a few tenths of an eV or, in the widest, by over 2 eV, so levels may lie further from one edge or both than is given, and one just inside the true gap may be missed. The edges' error also passes into the formation energies of charged states, and of those with a shallow or localised carrier.", "The remaining notes are on the crystal's structure and ground state.", "The gap in r²SCAN is typically 20 to 30% too narrow, by our tests."], "values": {"host_band_gap_eV": 4.6, "stable_charges": [1, 0], "further_charges_may_be_stable": true, "transition_levels": [{"charges": "+1/0", "above_valence_band_eV": 4.6, "below_conduction_band_eV": 0.01, "kind": "shallow donor"}], "formation_energy_with_fermi_level_at_valence_band_top_eV": {"+1": -3.58, "0": 1.02}, "formation_energy_with_fermi_level_in_mid_gap_eV": -1.28, "growth_for_these_energies": {"favours_the_defect": "most", "chemical_potentials_from_elements_at_0_K_eV": {"La": -0.73, "Ba": 0.0}, "in_equilibrium_with": ["elemental Ba", "solid Ba₃Zr₂O₇ from the Materials Project", "solid La₂O₃ from the Materials Project"]}}, "structure": {"cell": {"a": 4.196, "c": 13.474}, "sites": [["Ba", "4e", 0, 0, 0.3527], ["Zr", "2a", 0, 0, 0], ["O", "4c", 0, 0.5, 0], ["O", "4e", 0, 0, 0.1572]], "relaxed_in": "r²SCAN", "starting_structure": "a calculated one from the Materials Project"}, "ground_state": {"method": "r²SCAN", "program": "our DFT code", "energy_above_hull_meV_per_atom": 0, "magnetic_order": "none"}, "notes_on_the_results": {"notes": ["Aligned by the mean electrostatic potential, HSE06's valence-band top lies 0.74 eV below r²SCAN's, and its conduction-band bottom 0.24 eV above r²SCAN's, whose gap is 3.63 eV with the supercell's settings. Unless it is said below, a deep level stays put while those edges move, so its depth changes by that edge's shift.", "The level (+1/0) is shallow: no deeper state of its electron was found by a search that began in PBEsol, and a hydrogen-like model with a calculated band mass of 0.55 free-electron masses binds it by under 0.01 eV.", "At a charge of +1, it has 9 O at 2.44 to 2.96 Å, where Ba had 9 O at 2.63 to 2.97 Å.", "O₂ is taken as no richer than at 1000 K and 1 bar, and all else is at 0 K. With the Fermi level less than 3.58 eV above the valence-band top its energy is below zero, so it would form until it had pushed the Fermi level back."]}, "run_times": {"this_property": ["Our DFT code, r²SCAN single point (7 atoms, 72 k-points): 6 s on 4 vCPUs (AMD EPYC).", "Our DFT code, HSE06 single point with band energies (7 atoms, 75 k-points, bands at 3 k-points): 19 s on 16 vCPUs (AMD EPYC).", "Our DFT code, r²SCAN single point with band energies (7 atoms, 147 k-points, bands at 4 k-points): 6 s on 4 vCPUs (AMD EPYC).", "Our DFT code, r²SCAN DFPT Γ-point phonons, permittivity and Born charges with their ground state (7 atoms, 72 k-points, 72-point k-mesh for the density and further k-points of its own for the field's response): 48 s on 4 vCPUs (Intel Xeon Platinum 8259CL).", "pydefect, finite-size charge corrections, 12 runs: 2 to 4 s each on 4 vCPUs, summing to 32 s.", "Its runs, timed or not, include those on the perfect crystal, and any on an element, but not those behind its hull of competing phases."]}}